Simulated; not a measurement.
{"material": "amorphous In₅₀Zn₅₀ oxide", "family": "amorphous oxide semiconductors", "design": {"base": "In", "second": "Zn", "second_percent": 50, "third": null, "third_percent": 0, "fourth": null, "fourth_percent": 0}, "nominal_atomic_percent": {"In": 22.22, "O": 55.56, "Zn": 22.22}, "method": "One cell of this glass, which learned potentials quenched from the melt and DFT then relaxed. One cell's values scatter about the glass's. Springs kept the hot anions from pairing. So fast a quench leaves more disorder than a real glass has, and the composition may really crystallise or unmix. VASP then calculated the cells in r²SCAN+rVV10 at one k-point, without spin. A cell counts as relaxed if no force is over 0.15 eV/Å. A learned potential proposes how the ions follow a strain or a field, and directions in which it slides are pinned. That can leave one cell's modulus a fifth too high. The moduli are Voigt's averages, an upper bound. Neighbours are counted within 1.32 times the cation's usual distance to its three nearest anions, and their means are over the cations. The mean bond length averages each kind of bond's median. The formation energy is from the elements' crystals and molecules, whose runs had their own cutoff and k-meshes, with no correction. The electrons' responses are plain r²SCAN's. ε∞ is from our DFT code, by perturbation theory on a 3×3×3 mesh, with the cells as VASP had relaxed them. The ions' part of κ is VASP's, with Born charges from a finite field at one k-point. The spectrum is VASP's, of independent electrons on a 3×3×3 mesh, with the empty bands raised by HSE06's shift. Tauc's line is fitted where α is 30,000 to 200,000 per cm, and no gap is given where it ends well below the cells' lowest transitions. The index is at 633 nm, from our DFT code's ε∞, with that spectrum's dispersion.", "check_against_measurements": {"summary": "Against measurements on dense films and bulk glasses of oxides and oxynitrides, this method's mean error, and its root-mean-square error in a change, were: density 1% low and 5% (45 cases); Young's modulus 18% low and 21% (29 cases); index 1% high and 3% (34 cases); dielectric constant κ 3% low and 37% (76 cases); Tauc gap 13% low and 23% (31 cases, and 1 with no value). Over amorphous materials of all sorts, they were 1% high and 2% for 50 bond lengths, and 1% high and 13% for 53 coordination numbers. No formation energy or thermal conductivity was compared. Those cases had ε∞ from VASP's finite field at one k-point, so the index and κ with our DFT code's ε∞ haven't been compared with measurements.", "properties": {"density": {"bar": "met", "least_change_taken_as_resolved": "12%"}, "Young's modulus": {"bar": "missed, with an error in a change of 21% (23% among films), against a bar of 11% and 64% for predicting no change", "least_change_taken_as_resolved": "26%"}, "refractive index": {"bar": "missed, with an error in a change of 4.1% among films, against a bar of 3.5% and 19% for predicting no change", "least_change_taken_as_resolved": "7%"}, "dielectric constant κ": {"bar": "missed, with an error in a change of 37% (45% among films), against a bar of 15% and 90% for predicting no change", "least_change_taken_as_resolved": "57%"}, "mean bond length": {"bar": "missed, with an error in a change of 2.7% among films, against a bar of 2% and 22% for predicting no change", "least_change_taken_as_resolved": "4%"}, "mean coordination number": {"bar": "missed, with an error in a change of 13% (15% among films), against a bar of 10% and 69% for predicting no change", "least_change_taken_as_resolved": "17%"}}}, "atoms_in_the_cell": {"In": 22, "O": 55, "Zn": 22}, "density_g_per_cm3": 6.304, "youngs_modulus_gpa": 107.952, "mean_coordination": 4.705, "mean_bond_length_angstrom": 2.082, "formation_energy_ev_per_atom": -1.671, "static_dielectric_constant": 14.219, "refractive_index": 2.243, "bulk_modulus_gpa": 110.287, "shear_modulus_gpa": 40.375, "electronic_dielectric_constant": 4.544, "hse06_gap_between_levels_at_gamma_ev": 1.933, "failures": [], "structure_from_the_learned_potential": {"cubic_cell_side_angstrom": 10.86, "positions_angstrom": {"In": [[0.065, 8.678, 9.763], [0.616, 1.046, 2.039], [7.729, 10.094, 7.738], [10.064, 2.306, 4.521], [7.884, 8.247, 10.52], [5.489, 8.959, 2.385], [8.627, 10.609, 1.849], [3.168, 6.765, 3.588], [7.819, 5.208, 10.109], [7.819, 4.594, 4.889], [10.831, 4.85, 9.626], [4.298, 0.851, 8.365], [5.341, 6.044, 8.156], [4.66, 9.44, 6.041], [4.723, 3.809, 5.899], [3.075, 6.624, 0.324], [6.715, 1.429, 5.359], [3.649, 0.807, 3.534], [10.278, 4.409, 1.943], [8.516, 6.919, 7.368], [2.389, 6.654, 7.065], [1.827, 1.659, 6.433]], "O": [[1.947, 1.181, 0.436], [10.85, 0.813, 6.049], [9.87, 1.015, 0.72], [4.589, 7.087, 1.806], [8.161, 1.181, 8.66], [4.662, 8.188, 4.229], [10.419, 6.697, 10.528], [3.305, 2.314, 5.134], [4.357, 7.501, 6.794], [8.792, 3.598, 3.233], [4.225, 10.508, 1.772], [0.732, 3.419, 5.628], [9.489, 8.989, 0.767], [3.433, 2.578, 2.395], [8.756, 3.713, 0.349], [5.557, 2.113, 7.05], [7.535, 9.019, 2.936], [1.933, 6.175, 2.002], [0.478, 10.55, 8.945], [8.963, 8.692, 8.65], [7.013, 1.069, 1.835], [6.195, 9.39, 0.164], [0.706, 3.917, 0.419], [7.054, 6.931, 8.994], [3.448, 10.158, 9.532], [5.996, 4.044, 1.429], [2.547, 2.103, 8.365], [1.211, 5.091, 7.996], [6.336, 5.338, 6.31], [5.298, 0.021, 4.6], [8.537, 2.777, 5.935], [4.177, 7.122, 9.558], [1.724, 0.021, 3.549], [6.207, 4.254, 9.199], [10.122, 6.371, 2.748], [3.329, 4.442, 10.53], [6.147, 3.179, 4.379], [3.068, 10.685, 6.736], [10.567, 2.684, 8.789], [7.292, 8.2, 6.212], [9.138, 5.143, 8.383], [3.752, 4.89, 7.375], [10.069, 8.664, 4.664], [9.451, 5.811, 5.755], [5.665, 10.011, 7.929], [1.705, 8.489, 0.435], [1.72, 6.759, 5.09], [3.791, 4.838, 4.162], [0.64, 2.974, 2.993], [8.084, 0.001, 5.864], [5.355, 1.723, 10.012], [7.024, 6.198, 3.691], [1.261, 8.018, 8.081], [7.61, 6.557, 0.882], [9.851, 0.501, 3.412]], "Zn": [[8.251, 9.218, 4.81], [1.014, 1.389, 9.592], [5.988, 6.999, 5.23], [6.108, 5.9, 1.964], [10.568, 4.548, 6.798], [2.703, 10.186, 0.469], [2.703, 3.991, 8.719], [0.361, 7.331, 1.408], [10.723, 6.883, 4.627], [2.156, 3.633, 4.082], [9.277, 2.057, 10.153], [5.658, 0.487, 0.586], [2.406, 3.134, 0.873], [5.045, 3.556, 10.658], [0.211, 10.235, 4.649], [4.875, 3.673, 2.954], [7.585, 2.886, 1.821], [6.729, 2.481, 8.589], [4.919, 8.892, 9.52], [8.413, 7.246, 2.644], [9.595, 1.658, 7.346], [2.039, 9.746, 8.097]]}}, "structure_relaxed_by_dft": {"cubic_cell_side_angstrom": 10.847, "positions_angstrom": {"In": [[0.069, 8.651, 9.734], [0.618, 1.057, 2.033], [7.719, 10.071, 7.734], [10.058, 2.314, 4.523], [7.889, 8.234, 10.517], [5.479, 8.948, 2.379], [8.625, 10.585, 1.846], [3.163, 6.756, 3.574], [7.803, 5.203, 10.114], [7.81, 4.596, 4.884], [10.798, 4.812, 9.622], [4.294, 0.846, 8.351], [5.329, 6.027, 8.154], [4.663, 9.431, 6.03], [4.72, 3.802, 5.889], [3.044, 6.612, 0.322], [6.726, 1.432, 5.355], [3.652, 0.804, 3.533], [10.286, 4.421, 1.95], [8.475, 6.895, 7.359], [2.394, 6.636, 7.06], [1.828, 1.67, 6.421]], "O": [[1.951, 1.178, 0.433], [10.841, 0.817, 6.036], [9.874, 0.986, 0.705], [4.566, 7.085, 1.792], [8.144, 1.169, 8.657], [4.637, 8.195, 4.216], [10.401, 6.671, 10.509], [3.306, 2.315, 5.121], [4.365, 7.485, 6.777], [8.792, 3.611, 3.233], [4.22, 10.496, 1.772], [0.741, 3.427, 5.628], [9.507, 8.958, 0.783], [3.442, 2.57, 2.389], [8.759, 3.707, 0.346], [5.551, 2.109, 7.04], [7.519, 9.018, 2.932], [1.911, 6.152, 2.005], [0.463, 10.531, 8.92], [8.959, 8.668, 8.64], [7.018, 1.066, 1.813], [6.196, 9.374, 0.162], [0.708, 3.897, 0.427], [7.031, 6.93, 8.998], [3.443, 10.141, 9.51], [6.002, 4.049, 1.416], [2.546, 2.091, 8.355], [1.203, 5.098, 8.007], [6.345, 5.332, 6.32], [5.312, 0.028, 4.594], [8.528, 2.786, 5.94], [4.147, 7.098, 9.536], [1.719, 0.034, 3.542], [6.2, 4.253, 9.192], [10.104, 6.364, 2.759], [3.325, 4.446, 10.515], [6.15, 3.176, 4.372], [3.069, 10.679, 6.707], [10.556, 2.674, 8.78], [7.272, 8.2, 6.21], [9.11, 5.132, 8.38], [3.744, 4.873, 7.362], [10.048, 8.652, 4.635], [9.431, 5.814, 5.751], [5.655, 9.997, 7.914], [1.696, 8.474, 0.43], [1.728, 6.749, 5.084], [3.803, 4.841, 4.155], [0.648, 2.974, 2.997], [8.091, 0.007, 5.87], [5.345, 1.72, 9.991], [6.997, 6.194, 3.696], [1.262, 8.005, 8.059], [7.607, 6.553, 0.896], [9.825, 0.516, 3.408]], "Zn": [[8.232, 9.214, 4.804], [1.009, 1.374, 9.585], [5.951, 6.988, 5.231], [6.09, 5.905, 1.961], [10.55, 4.55, 6.798], [2.704, 10.173, 0.46], [2.686, 3.977, 8.709], [0.328, 7.343, 1.41], [10.719, 6.874, 4.629], [2.164, 3.645, 4.067], [9.249, 2.041, 10.143], [5.651, 0.483, 0.573], [2.418, 3.131, 0.867], [5.035, 3.545, 10.643], [0.2, 10.228, 4.636], [4.884, 3.667, 2.942], [7.585, 2.886, 1.824], [6.725, 2.485, 8.577], [4.909, 8.864, 9.499], [8.398, 7.239, 2.665], [9.585, 1.648, 7.342], [2.03, 9.741, 8.057]]}}, "run_times": ["r²SCAN response to a field in our DFT code, 4 runs (99 atoms): 29 to 34 s each on one H100."]}